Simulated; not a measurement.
{"formula": "Ce4MoO10", "space_group": "R-3m", "property": "magnetic ground state among collinear orders", "method": {"name": "r²SCAN+U (U = 1 eV on Ce and 2.7 eV on Mo)", "program": "dft", "known_error": "On oxides and halides of Ce and uranium we have tested it on only two measured magnets, which are too few to give its error."}, "notes": ["The moments are spins alone, and a site's is that within a sphere whose radius is about 0.4 of its atom's shortest bond. That holds only a third to three quarters of a 4d or 5d ion's spin.", "A label such as Ce2 counts that element's sites, in the structure's order.", "The gap in r²SCAN+U may be too narrow, but a U on Mo or W can also open a gap in a crystal that is really a metal."], "caution": "Some of these results are doubtful; see the notes after them.", "structure": {"cell": {"a": 3.775, "c": 46.394}, "sites": [["Ce", "6c", 0, 0, 0.2013], ["Ce", "6c", 0, 0, 0.3961], ["Mo", "3a", 0, 0, 0], ["O", "6c", 0, 0, 0.0449], ["O", "6c", 0, 0, 0.1495], ["O", "6c", 0, 0, 0.2532], ["O", "6c", 0, 0, 0.3455], ["O", "6c", 0, 0, 0.448]], "relaxed_in": "r²SCAN+U (U = 1 eV on Ce and 2.7 eV on Mo)", "starting_structure": "a calculated one from the Alexandria database"}, "values": {"magnetic_order": "ferromagnetic", "kind_of_order_is_decided_in_this_method": false, "net_moment_μB_per_formula_unit": 2.0, "magnetisation_T": 0.12, "site_moments_μB": {"Ce2": 0.06, "Mo": 1.24, "O4": -0.03}, "list_of_orders": [{"order": "spins opposed in none of the Mo–Mo pairs at 3.77 Å, none at 6.54 Å and all at 15.62 Å", "energy_meV_per_magnetic_atom": 0.0}, {"order": "parallel spins", "energy_meV_per_magnetic_atom": 0}, {"order": "spins opposed in 1/3 of the Mo–Mo pairs at 3.77 Å, 2/3 at 6.54 Å and 1/6 at 15.62 Å", "energy_meV_per_magnetic_atom": 2.9}, {"order": "spins opposed in 2/3 of the Mo–Mo pairs at 3.77 Å, 1/3 at 6.54 Å and 2/3 at 15.62 Å", "energy_meV_per_magnetic_atom": 6.2}]}, "ground_state": {"method": "r²SCAN+U", "program": "dft", "energy_above_hull_meV_per_atom": 47}, "notes_on_the_results": {"notes": ["By their coarse meshes of k-points, the list's energies can be several meV off.", "The magnetic order is undecided, since the lowest states are too close to rank with confidence. One of them has opposed spins and no net moment, and the values are for another.", "This is the lowest state found from seven collinear starts. The list's distances and energies, per Mo, are from rougher runs with fewer k-points, on the structure relaxed from parallel spins. With the full k-points, and relaxed only where that promised a gain, the best other state lies within 0.1 meV per Mo of it. In the rougher runs, an opposed order at +2.9 meV per Mo has a gap in r²SCAN+U that is 0.08 eV wider than parallel spins'. The list leaves out further states, from +6.4 up.", "The electrons with a U may settle in several states, and this is the lowest that a search found in this cell.", "A U works against bonds between atoms of Mo or W, and favours moments in their place. In our tests the U stretched the Mo–Mo pairs of four halides 0.6 to 0.7 Å beyond their measured lengths, which r²SCAN alone missed by 0.2 to 0.3. It stretched two other crystals' by 0.2, and left several as they were. In this crystal, atoms of Mo or W have moments, and their polyhedra share edges or faces. Not all such neighbours really bond. But if these do, their moments, their couplings and the gap may be false, and a form with shorter bonds may be more stable. An oxide may also seem much more stable than it is: of 36 with such moments, the U lowered the energy above the hull in 28, and by over 100 meV per atom in 11."]}}